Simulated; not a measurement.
{"formula": "Ba2NiWO6", "space_group": "Fm-3m", "property": "the elastic constants, and the bulk, shear and Young's moduli, in a hybrid", "method": {"name": "small strains in a hybrid, starting from the crystal as relaxed in r²SCAN0", "program": "dft", "run_in": "r²SCAN0", "as_run": ["The DFT code strained the relaxed crystal in r²SCAN0. Its stresses aren't corrected for its coarse k-mesh, since we make no such correction for a magnetic insulator."], "in_general": "The crystal is strained slightly along each independent direction, in the hybrid that relaxed it and its own magnetic order. Each cell's atoms are relaxed on a coarse k-mesh, and r²SCAN's change of stress on a fine one corrects for that, except in a magnetic or correlated insulator, or where a strain nearly closes r²SCAN's gap. The moduli are Hill's means at 0 K. The DFT code relaxes the crystal and each strained cell's atoms, and gives the stresses. Our own scripts combine them and fit the constants."}, "notes": ["The DFT code strained the relaxed crystal in r²SCAN0. Its stresses aren't corrected for its coarse k-mesh, since we make no such correction for a magnetic insulator."], "values": {"bulk_modulus_in_GPa": 154, "shear_modulus_in_GPa": 82, "Young's_modulus_in_GPa": 210}, "structure": {"cell": {"a": 8.04}, "sites": [["Ba", "8c", 0.25, 0.25, 0.25], ["Ni", "4a", 0, 0, 0], ["W", "4b", 0.5, 0.5, 0.5], ["O", "24e", 0.2621, 0, 0]], "relaxed_in": "r²SCAN0", "starting_structure": "a measured one from the Crystallography Open Database"}, "notes_on_the_results": {"notes": ["Elastic constants in GPa (atoms relaxed under strains of about 1%, averaged over magnetic domains): C₁₁ = 235, C₁₂ = 113, C₄₄ = 101.", "A polycrystal, by Hill's mean: bulk modulus 154 GPa, shear modulus 82.4 GPa, Young's modulus 210 GPa, Poisson's ratio 0.27."]}, "run_times": {"this_calculation": ["r²SCAN0 relaxation in a fixed cell for the elastic constants, 5 runs (20 atoms, 16 k-points, spin-polarised): from 23 s (2 steps) to 76 s (4 steps) on 16 vCPUs (AMD EPYC), summing to 4.0 min."]}}